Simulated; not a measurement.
{"formula": "BaRuO3", "space_group": "R-3m", "property": "band gap and magnetic moments under pressure", "method": {"name": "r²SCAN, from cells of slightly less and more volume with the shape and atoms relaxed, at 0 K", "program": "dft", "known_error": "In our tests of r²SCAN on nine mostly stiff crystals without moments, the gap's dE/d ln V was on average 1.0 eV from the measured one and its dE/dP 7 meV per GPa, though a soft crystal's error per GPa can be many times that, and those tests say nothing of a magnet's slopes."}, "notes": ["The remaining notes are on the crystal's structure and ground state.", "A real form can lie above another if it is made at high pressure or temperature. DFT can also misrank two forms, as r²SCAN puts rutile above anatase, and hcp Co above bcc.", "r²SCAN can choose the wrong magnetic order, or give one to a crystal that really has none."], "caution": "Some of these results are doubtful; see the notes after them.", "structure": {"cell": {"a": 5.755, "c": 21.702}, "sites": [["Ba", "3a", 0, 0, 0], ["Ba", "6c", 0, 0, 0.2191], ["Ru", "3b", 0, 0, 0.5], ["Ru", "6c", 0, 0, 0.3837], ["O", "9e", 0.5, 0, 0], ["O", "18h", 0.1554, 0.8446, 0.5598]], "relaxed_in": "r²SCAN", "starting_structure": "a calculated one from the Materials Project"}, "values": {"gap_slope_with_pressure_meV_per_GPa": -13.4, "gap_slope_with_log_volume_eV": 1.53, "least_direct_gap_slope_with_log_volume_eV": 0.57, "log_moment_slope_with_log_volume": 1.22, "hydrostatic_bulk_modulus_GPa": 114}, "ground_state": {"method": "r²SCAN", "program": "dft", "energy_above_hull_meV_per_atom": 6, "band_gap_eV": 0.36, "magnetic_order": "antiferromagnetic"}, "notes_on_the_results": {"notes": ["With 1% less and more volume (steps of 0.01 in ln V), and the shape and atoms relaxed, in the same magnetic order, the pressure changes by +1.17 and −1.11 GPa, which is a bulk modulus of 114 GPa. Each 1% of volume changes a by 0.36% and c by 0.28%.", "The r²SCAN gap changes by −15 meV when squeezed and by +15 meV when stretched, so dE/d ln V is 1.53 eV and dE/dP is −13.4 meV per GPa.", "The least direct gap changes by −6 meV when squeezed and by +6 meV when stretched, so its dE/d ln V is 0.57 eV and its dE/dP is −5.0 meV per GPa.", "The integral of the spin density's size, which is 0.24 μB per atom, changes by −1.23% when squeezed and by +1.21% when stretched, so d ln m/d ln V is 1.22.", "A slope of under 1 eV in the volume is within the method's error, so even its sign is unsure.", "The remaining notes are on the crystal's structure and ground state.", "The crystal lies 6 meV per atom above another structure of this formula, one from the Materials Project in space group P6_3/mmc.", "Without a U, the gap in r²SCAN of a compound with moments on an open d shell can be several times too narrow.", "The ground state leaves out spin–orbit coupling, which is strong on Ru, and can change or remove the moments, and with them the order and any gap."]}, "run_times": {"this_property": ["r²SCAN relaxation in a fixed cell, 5 runs (15 atoms, 196 k-points, spin-polarised): from 34 s (3 steps) to 93 s (6 steps) on 16 vCPUs, summing to 5.0 min.", "r²SCAN single point with band energies, 3 runs (15 atoms, 196 k-points, bands at 27 k-points, spin-polarised): 17 to 35 s each on 16 vCPUs, summing to 82 s.", "Together these used 1.7 vCPU-hours."]}}